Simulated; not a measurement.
{"formula": "AgZn2GaO4", "space_group": "I-42m", "property": "point defect", "of": {"defect": "Zn on Ga's site"}, "method": {"name": "r²SCAN supercell at one k-point, searched from several starting structures in PBEsol, relaxed in VASP, given its energies by single points in our DFT code, corrected for its size, and set against HSE06's band edges", "program": "VASP 6.6.1 for the supercells' structures, with our DFT code for their energies, our DFT code for the band edges and the permittivity, and pydefect 0.10.1 for the correction", "known_error": "This sort of defect wasn't checked systematically, but donors' levels deeper than 0.1 eV were 0.4 eV from measured ones on average, and anion vacancies' 0.6 eV; formation energies were 0.5 eV off for Schottky and Frenkel pairs, nearly all in halides, and a like calculation of neutral oxygen vacancies was 0.8 eV off. All those tests but the oxygen vacancies' had VASP's energies for the supercells, and not our DFT code's. The cells weren't relaxed again in our DFT code, which would usually change the energies only slightly."}, "notes": ["Charges from +1 to −1 were calculated, in a supercell of 64 atoms whose images lie 9.7 Å apart. There, at one mean-value k-point, away from Γ, VASP relaxed eleven defect structures with PBEsol, and then, with r²SCAN, the best at each charge that the defect held. A relaxation stops, often at its first step in the second functional, once it is predicted to gain under 4 meV more in the first or 8 meV in the second, and that gain is counted. One that runs out of steps may have up to 50 meV left. The size correction (after Kumagai and Oba) uses a static permittivity of 9.4 to 10.9 by axis.", "The remaining notes are on the crystal's structure and ground state.", "r²SCAN puts Cu's and Ag's filled d levels too high, so such a compound's gap is typically 0.8 to 1.5 eV too narrow, and can close."], "caution": "Some of these results are doubtful; see the notes after them.", "structure": {"cell": {"a": 4.84, "c": 8.588}, "sites": [["Ag", "2a", 0, 0, 0], ["Zn", "4d", 0, 0.5, 0.25], ["Ga", "2b", 0, 0, 0.5], ["O", "8i", 0.2091, 0.2091, 0.3637]], "relaxed_in": "r²SCAN", "starting_structure": "a calculated one from the Alexandria database"}, "values": {"host_band_gap_eV": 1.65, "stable_charges": [0, -1], "transition_levels": [{"charges": "0/-1", "above_valence_band_eV": 1.05, "below_conduction_band_eV": 0.6}], "formation_energy_with_fermi_level_at_valence_band_top_eV": {"+1": null, "0": 0.88, "-1": 1.92}, "formation_energy_with_fermi_level_in_mid_gap_eV": 0.88, "growth_for_these_energies": {"chemical_potentials_from_elements_at_0_K_eV": {"Zn": -2.71, "Ga": -4.55}, "in_equilibrium_with": ["the phases into which the crystal would decompose, in its place", "elemental Ag", "solid ZnO from the Materials Project", "solid AgGaO₂ from the Materials Project", "solid ZnGa₂O₄ from the Materials Project"]}, "unpaired_electrons": {"0": 1, "-1": 0}}, "ground_state": {"method": "r²SCAN", "program": "our DFT code", "energy_above_hull_meV_per_atom": 79, "magnetic_order": "none"}, "notes_on_the_results": {"notes": ["Aligned by the mean electrostatic potential, HSE06's valence-band top lies 0.85 eV below r²SCAN's, and its conduction-band bottom 0.36 eV above r²SCAN's, whose gap is 0.44 eV with the supercell's settings. Unless it is said below, a deep level stays put while those edges move, so its depth changes by that edge's shift.", "The formation energies and levels are from single points in our DFT code with r²SCAN, at the same k-point, on the structures that VASP relaxed: the perfect cell's and the defect's at charges of +1, 0 and −1, and also as the trapped hole distorts it. The elements' energies are our DFT code's too, as the chemical potentials are. The structures, the spins, the orbitals that decide which states count and the relaxation that follows a capture are VASP's. So are r²SCAN's own gap and band edges above.", "It isn't known whether the defect can turn positive.", "At a charge of −1, it has 4 O at 1.95 Å, where Ga had 4 O at 1.85 Å. At a charge of 0, with one unpaired electron, it has 4 O at 1.94 Å, where Ga had 4 O at 1.85 Å.", "By these energies the crystal can't form from O₂ at 1000 K and 1 bar (−1.10 eV for O), so, of the growths that its competing phases allow, the one that needs the least of that gas is taken, whether or not it is the best. These energies put the crystal 79 meV per atom above its competing phases of other formulas, so it is taken as level with them, which narrows the chemical potentials' range or fixes them.", "The following capture's numbers are only for information, and aren't settled, since its level may in truth be shallow. At a charge of −1 the defect can capture a hole from the valence-band top, which frees 1.05 eV. Its luminescence isn't settled, since with the atoms held the charge of 0 didn't stay on the defect, so these numbers are only for information. The atoms then move, by 1.8 amu^½ Å in mass-weighted distance, and give 0.18 eV to phonons, so the emission peaks at 0.87 eV. Of that relaxation, 0.16 eV is the correction for the cell's size, mostly for the ions' polarisation beyond it. The motion and its forces are only those within the cell. They relax too little within the cell for the phonons' energy to be told from noise, but by a classical estimate the band is 0.23 eV wide at half its height at 300 K. As it came, that energy is 59 meV, for a Huang–Rhys factor of 3.0, which is only for information. The two states' parabolas cross 1.1 eV up, which is the classical barrier to capture without light. Any error in HSE06's gap passes into these energies.", "No growth is in equilibrium with so unstable a crystal. Its own atoms' chemical potentials are on average 0.08 eV higher than those that are used, and one element's may be many times that, which would shift the formation energies, but not the levels.", "At a charge of +1, where it isn't stable, the last carriers may be the band's own, which only so small a cell holds near the defect. The depth of the level (0/−1) is nearly all the valence-band top's move to HSE06's and the size correction, so it may in truth be shallow. Only the nearest neighbours are listed, so longer bonds may be left out.", "With two or more holes, this defect may have a lower structure than the search found, since two O atoms can then bond, and not every pair was tried. So the values that this is likeliest to change aren't given, and the others are for the structures that were found."]}, "run_times": {"this_property": ["Our DFT code, r²SCAN single point, 6 runs: from 4 s (8 atoms, 5×5×5 k-mesh) to 35 s (64 atoms, 1 k-point, spin-polarised) on 4 vCPUs, summing to 2.4 min.", "Our DFT code, HSE06 single point (8 atoms, 6×6×6 k-mesh): 22 s on 16 vCPUs (AMD EPYC).", "Our DFT code, r²SCAN single point with band energies (8 atoms, 6×6×6 k-mesh, bands at 4 k-points): 7 s on 4 vCPUs (AMD EPYC).", "Our DFT code, r²SCAN DFPT Γ-point phonons, permittivity and Born charges with their ground state (8 atoms, 432 k-points, 12×12×12 k-mesh for the density and further k-points of its own for the field's response): 2.1 min on 16 vCPUs (AMD EPYC).", "pydefect, finite-size charge corrections, 16 runs: 2 to 3 s each on 4 vCPUs, summing to 37 s.", "Our DFT code, r²SCAN single point with band energies (8 atoms, 6×6×6 k-mesh, bands at 18 k-points): 15 s on 4 vCPUs (Intel Xeon).", "Its runs, timed or not, include those on the perfect crystal, and any on an element, but not those behind its hull of competing phases."]}}